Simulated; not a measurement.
{"formula": "Rb3Ce2ThS6", "space_group": "C2/m", "property": "band gap", "method": {"name": "HSE06, without phonons or spin–orbit coupling", "program": "dft", "known_error": "In our tests HSE06 left no gap in two magnets that are measured to have one of about 1 eV or more."}, "notes": ["The calculation keeps the crystal's symmetry, so it could miss a gap that needs orbitals or charges to order, or atoms to pair.", "The remaining notes are on the crystal's structure and ground state.", "r²SCAN leaves the 4f electron of trivalent Ce at the Fermi level, which can make an insulator a metal. A partly filled 4f shell has several states in r²SCAN, and a calculation can end in one that is up to 0.1 eV per atom above the lowest.", "r²SCAN+rVV10 can give a metal moments that are too large, or that the real one lacks, and can choose the wrong order."], "caution": "The crystal's structure or ground state is in some doubt; see the notes after the results.", "structure": {"cell": {"a": 7.289, "b": 12.625, "c": 7.998, "beta": 107.68}, "sites": [["Rb", "2a", 0, 0, 0], ["Rb", "4g", 0, 0.3309, 0], ["Ce", "4h", 0, 0.1665, 0.5], ["Th", "2d", 0, 0.5, 0.5], ["S", "4i", 0.2424, 0, 0.7021], ["S", "8j", 0.2297, 0.3375, 0.7013]], "relaxed_in": "r²SCAN+rVV10", "starting_structure": "a calculated one from the Alexandria database"}, "values": {"band_gap_eV": 0.0}, "ground_state": {"method": "r²SCAN+rVV10", "program": "dft", "energy_above_hull_meV_per_atom": 19, "band_gap_eV": 0.0, "band_gap_with_spin_orbit_eV": 0.0, "magnetic_order": "antiferromagnetic", "kind_of_order_is_decided_in_this_method": false}, "notes_on_the_results": {"notes": ["The remaining notes are on the crystal's structure and ground state.", "The magnetic order is undecided, since the lowest states are too close to rank with confidence.", "The ground state's Fermi level lies about 0.3 eV above a gap of about 0.4 eV, with 2 electrons between them for every 24 atoms."]}, "run_times": {"this_property": ["HSE06 single point with band energies, 2 runs (24 atoms, 16 k-points, bands at 8 k-points, spin-polarised): 14 to 16 min each on 32 vCPUs (Intel Xeon).", "PBEsol+U single point, 2 runs (24 atoms, 4 k-points, spin-polarised): 22 s to 6.7 min each on 4 vCPUs (Intel Xeon).", "PBEsol+U search for the lowest filling of the orbitals (24 atoms, 4 k-points, spin-polarised, light settings): 2.8 min on 4 vCPUs (Intel Xeon).", "Together these used 17 vCPU-hours."]}}